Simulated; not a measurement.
{"material": "amorphous Ge₂₄Sb₁₅Se₄₀Te₂₁", "nominal_atomic_percent": {"Ge": 24.0, "Sb": 15.0, "Se": 40.0, "Te": 21.0}, "how_its_cells_were_made": "A learned potential (a NEP) cooled 6 melts of about 99 atoms (starting temperature 1200 K) at 0.7 K/ps, under 0.3 GPa, and another, PET-MAD, annealed them. VASP, in r²SCAN+rVV10 without spin, then relaxed each glass's atoms and volume at 0 K. The melts were cooled under a load, which was chosen to bring six trial glasses near their measured densities. So fast a quench leaves more disorder than a real glass has, and the composition may really crystallise or unmix.", "cell": "Number 2 of 6. One cell's values scatter about the glass's.", "atoms_in_the_cell": {"Ge": 24, "Sb": 16, "Se": 40, "Te": 21}, "structure": {"method": "A learned potential's quench, last relaxed in r²SCAN+rVV10 by our DFT code.", "cubic_cell_side_angstrom": 14.594, "positions_angstrom": {"Ge": [[8.66, 11.74, 12.2], [2.15, 14.34, 9.38], [8.51, 8.92, 10.14], [6.33, 11.76, 4.31], [1.27, 2.53, 1.87], [10.26, 11.13, 7.98], [8.49, 2.57, 4.69], [12.31, 1.93, 6.12], [2.86, 14.49, 1.63], [4.62, 1.38, 10.39], [0.26, 5.8, 0.47], [0.17, 8.8, 11.52], [6.07, 3.19, 7.45], [2.77, 8.02, 13.18], [13.78, 4.97, 11.02], [4.66, 9.55, 1.85], [5.39, 0.65, 13.76], [4.45, 8.42, 5.94], [11.66, 2.31, 12.23], [13.76, 6.89, 8.54], [10.76, 5.92, 2.04], [0.51, 12.51, 3.15], [6.46, 6.85, 12.31], [12.44, 1.7, 2.61]], "Sb": [[0.7, 10.95, 8.14], [3.27, 4.53, 6.0], [8.93, 0.43, 14.27], [4.05, 9.16, 9.13], [9.37, 13.75, 5.86], [12.98, 9.1, 0.66], [9.88, 13.78, 10.61], [11.85, 12.99, 0.76], [0.5, 12.16, 13.28], [8.73, 9.59, 2.51], [4.64, 11.72, 7.73], [6.93, 9.23, 13.49], [13.36, 13.22, 8.1], [1.42, 2.19, 5.96], [9.77, 5.17, 12.54], [7.55, 6.14, 5.19]], "Se": [[7.61, 4.42, 3.27], [3.62, 2.16, 1.91], [6.68, 1.74, 9.25], [2.69, 2.06, 9.13], [7.87, 6.62, 10.33], [10.06, 9.67, 11.74], [11.5, 11.84, 6.13], [2.53, 7.86, 7.15], [11.69, 11.98, 9.83], [2.33, 13.18, 7.28], [4.93, 2.49, 5.5], [0.53, 0.35, 1.14], [13.39, 9.13, 9.28], [8.33, 3.84, 6.9], [3.83, 13.48, 14.32], [4.29, 2.38, 12.53], [8.01, 10.27, 5.0], [11.7, 14.51, 12.41], [10.48, 0.1, 2.21], [12.01, 5.61, 9.56], [9.44, 12.29, 14.55], [7.02, 14.34, 12.32], [6.17, 11.59, 1.97], [4.42, 9.86, 13.88], [0.01, 14.15, 10.31], [13.84, 2.64, 11.32], [9.73, 8.84, 8.08], [0.56, 3.6, 3.83], [4.15, 10.78, 5.25], [6.49, 13.92, 5.12], [8.32, 12.5, 7.98], [6.13, 8.71, 7.57], [9.91, 3.07, 10.86], [4.7, 4.97, 8.16], [2.82, 13.4, 3.68], [0.32, 3.51, 14.56], [4.19, 6.68, 11.67], [14.02, 3.1, 7.34], [4.1, 13.63, 10.59], [13.11, 10.5, 12.76]], "Te": [[12.96, 8.98, 5.41], [2.66, 6.63, 0.91], [13.33, 0.05, 4.66], [13.25, 6.51, 13.08], [11.12, 3.5, 4.34], [10.0, 7.53, 4.16], [13.81, 6.43, 5.99], [6.77, 1.18, 1.31], [11.93, 10.9, 2.64], [10.32, 7.91, 0.2], [1.26, 5.87, 9.73], [11.01, 3.42, 14.51], [1.35, 10.79, 1.02], [1.94, 10.97, 11.09], [4.95, 6.81, 4.03], [0.76, 10.4, 5.1], [6.72, 7.74, 1.39], [10.54, 1.0, 7.78], [6.45, 10.49, 10.5], [7.24, 4.75, 13.62], [13.42, 6.61, 2.53]]}}, "density": {"method": "The volume that VASP's r²SCAN+rVV10 gave after the learned potential's quench.", "known_error": "It was about 4% under the measured density in 32 chalcogenide glasses and films.", "g_per_cm3": 5.09}, "thermal_conductivity": {"method": "Calculated by the harmonic theory of Allen and Feldman, in r²SCAN+rVV10 without spin, by our plane-wave PAW DFT code. That relaxed the cell's atoms again at its volume, to 0.003 eV/Å, and found its force constants by perturbation theory, at 300 eV and Γ. They were interpolated to 4×4×4 wavevectors, with the long-ranged forces of the Born charges. A mode's diffusivity sums its couplings to the others by the heat flux, and we gave that sum's delta function a Gaussian's standard deviation of 0.35 meV, which is four spacings of the lower half of the modes. The modes have Bose–Einstein statistics, and the structure is frozen at every temperature. Anharmonicity, the long free paths of sound waves, any electrons' heat and a film's interfaces are left out.", "known_error": "It usually reads low, and it failed its check on changes. For about 35 chalcogenide glasses and films at room temperature, it gave a median of about 0.75 of the measured value, and 0.6 to 1.15 for eight in ten. Most bulk selenides read about 0.7, as did Ge₂Sb₂Te₅, the best-measured film, while one laboratory's films and two Te-rich glasses mostly read high. It followed the changes among bulk Ge–Ga–Se glasses, but among like tellurides it did worse than assuming none. Other temperatures are unchecked, and many such glasses soften or crystallise below 600 K.", "at_300_k_w_per_m_k": 0.155, "along_x_y_and_z_at_300_k_w_per_m_k": [0.163, 0.141, 0.16], "by_temperature_w_per_m_k": {"100 K": 0.143, "150 K": 0.15, "200 K": 0.153, "250 K": 0.154, "300 K": 0.155, "400 K": 0.155, "500 K": 0.156, "600 K": 0.156}}, "dielectric_response": {"method": "Perturbation theory in r²SCAN+rVV10 by our DFT code, on one shifted k-point, with the ions' part from the harmonic modes at Γ. One soft mode can dominate that part in a cell.", "known_error": "These weren't checked against measurements, and defect levels in a quenched cell's gap can inflate them. In 99 chalcogenide cells the electronic constant was a median 6% above that of a method in VASP, and the static one 9%. In this cell, the program warned that the k-points may be too few for this response.", "electronic_dielectric_constant": 13.4, "static_dielectric_constant": 35.4, "mean_born_charges_e": {"Ge": 2.47, "Sb": 2.96, "Se": -1.76, "Te": -1.72}}, "run_times": ["r²SCAN+rVV10 relaxation, perturbation theory with a field and Allen–Feldman sums in our DFT code (101 atoms): 1,046 s on 16 vCPUs (AMD EPYC)."]}